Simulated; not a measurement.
{"formula": "Sr3In(BO3)3", "space_group": "R-3", "property": "dielectric response", "method": {"name": "r²SCAN perturbation theory, at 0 K", "program": "dft", "known_error": "In our tests against measurements, in r²SCAN, electronic permittivities of main-group and closed-shell compounds were typically 4% too high (65 crystals), and static ones under 20 were 4% off (85, mostly measured at room temperature)."}, "notes": ["The indices and the reflectance, at normal incidence, hold well below the gap and above the vibrations, and the polarisability is by Clausius and Mossotti's relation. A single permittivity is a mean over directions, and the single index and the reflectance follow from the mean electronic permittivity. The principal indices are listed lowest first, and the birefringence is their spread.", "Tensors have x along a and y in the plane of a and b, and a Born tensor is that of the atom at its site's listed position, with a row for each direction of the field. An element's sites are numbered in the structure's order.", "The listed frequencies are harmonic, at Γ and transverse, with each degenerate set given once. Stability away from Γ wasn't calculated.", "The remaining notes are on the crystal's structure and ground state.", "The gap in r²SCAN is typically 20 to 30% too narrow, by our tests."], "structure": {"cell": {"a": 12.188, "c": 9.195}, "sites": [["Sr", "18f", 0.0398, 0.4696, 0.3071], ["In", "3a", 0, 0, 0], ["In", "3b", 0, 0, 0.5], ["B", "18f", 0.0566, 0.1944, 0.2348], ["O", "18f", 0.0055, 0.2634, 0.1825], ["O", "18f", 0.0327, 0.8768, 0.1457], ["O", "18f", 0.0518, 0.1711, 0.383]], "relaxed_in": "r²SCAN", "starting_structure": "a calculated one from the Materials Cloud three-dimensional crystals database, as copied in the data set Massive Atomic Diversity"}, "values": {"static_permittivity": 10.4, "electronic_permittivity": 3.1, "ionic_permittivity": 7.3, "refractive_index": 1.76, "principal_refractive_indices": [1.752, 1.752, 1.781], "birefringence": 0.029, "reflectance_below_the_gap": 0.076, "electronic_polarisability_Å3_per_formula_unit": 19.4, "static_permittivity_tensor": [[10.5, 0, 0], [0, 10.5, 0], [0, 0, 10.2]], "electronic_permittivity_tensor": [[3.07, 0, 0], [0, 3.07, 0], [0, 0, 3.17]], "born_charges_e": [{"site": "Sr", "mean": 2.52, "tensor": [[2.58, 0.19, 0.04], [0.17, 2.55, 0.02], [0.09, -0.07, 2.42]]}, {"site": "In1", "mean": 3.27, "tensor": [[3.06, -0.16, 0], [0.16, 3.06, 0], [0, 0, 3.69]]}, {"site": "In2", "mean": 3.26, "tensor": [[3.16, -0.08, 0], [0.08, 3.16, 0], [0, 0, 3.47]]}, {"site": "B", "mean": 2.04, "tensor": [[2.08, -0.82, -0.04], [-1.0, 1.31, -0.39], [-0.29, -0.21, 2.73]]}, {"site": "O1", "mean": -1.88, "tensor": [[-2.11, 0.41, -0.29], [0.59, -1.81, 0.3], [-0.27, 0.2, -1.72]]}, {"site": "O2", "mean": -1.86, "tensor": [[-2.01, -0.1, -0.37], [-0.13, -1.61, -0.11], [-0.47, -0.15, -1.96]]}, {"site": "O3", "mean": -1.9, "tensor": [[-1.51, 0.1, -0.13], [0.07, -1.54, 0.41], [-0.04, 0.34, -2.65]]}], "infrared_active_frequencies_cm-1": [96, 100, 117, 120, 133, 139, 152, 175, 193, 198, 205, 217, 226, 246, 258, 272, 342, 352, 355, 389, 577, 579, 601, 616, 750, 756, 926, 934, 1200, 1225, 1303, 1316], "permittivity_that_each_adds": [0.84, 0.05, 0.12, 0.58, 0.01, 0.32, 0.03, 0.69, 0.43, 0.18, 1.73, 0.3, 0.2, 0.66, 0.18, 0.08, 0.13, 0.09, 0.13, 0.03, 0.0, 0.01, 0.0, 0.01, 0.1, 0.01, 0.0, 0.0, 0.21, 0.05, 0.14, 0.01], "other_optical_frequencies_cm-1": [96, 102, 107, 133, 139, 156, 163, 188, 189, 200, 229, 241, 265, 272, 293, 305, 353, 419, 575, 585, 606, 606, 765, 767, 930, 937, 1186, 1296, 1298, 1315], "highest_polar_longitudinal_frequency_cm-1": 1356}, "ground_state": {"method": "r²SCAN", "program": "dft", "energy_above_hull_meV_per_atom": 0, "magnetic_order": "none"}, "notes_on_the_results": {"notes": ["Of the 7.30 that the ions add to the mean permittivity, 1.73 comes from the vibration at 205 cm⁻¹ (kinetic energy 72% O and 21% Sr), 0.84 from that at 96 cm⁻¹ (75% Sr and 16% In) and 0.69 from that at 175 cm⁻¹ (45% O, 31% Sr and 22% In). The polar vibrations' mean frequency, weighted by what each adds and taken over inverse squares, is 164 cm⁻¹.", "The lowest optical vibration's kinetic energy is 75% Sr and 16% In, and the highest one's 73% B and 27% O.", "The structure's symmetry forbids piezoelectricity."]}, "run_times": {"this_property": ["r²SCAN DFPT Γ-point phonons, permittivity and Born charges with their ground state (32 atoms, 3×3×3 k-mesh, further k-points of its own for the field's response): 61 s on 16 vCPUs (AMD EPYC)."]}}